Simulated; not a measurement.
{"formula": "TbFeO3", "space_group": "Pnma", "property": "the electronic and static permittivities, Born charges and optical vibrations at Γ", "method": {"name": "the dielectric response, starting from the crystal as relaxed in PBE+U (U = 3.5 eV on Fe)", "program": "our DFT code", "run_in": "PBE+U", "as_run": ["Our DFT code calculated the response to a field and the vibrations at Γ by perturbation theory in PBE+U, for the relaxed crystal, in its magnetic order."], "by_quantity": ["birefringence: PBE+U, of the electrons alone, at long wavelengths; in size", "refractive index: PBE+U, of the electrons alone, at long wavelengths"], "in_general": "Perturbation theory gives the electronic permittivity and, except in most magnets, the Born charges. Where it can't take the ground state's functional, another stands in. Harmonic vibrations give the ions' part. Against measurements, r²SCAN's electronic permittivity was typically 5% off (HSE06's 2%), at worst 31% high or 66% low, and the top frequency 3%. Across 120 crystals, r²SCAN's static permittivity was typically 4% off below 20, and 21% above. Our DFT code gives the electrons' response and force constants. A repeat uses VASP. Our own scripts take slopes where runs give only forces or Berry phases, impose symmetry and sum rules, find the modes, and apply Gonze and Lee's formulas.", "caveats": ["Our PAW files hold the 4f electrons of Tb in the core, as those of a trivalent ion, so its 4f moments and levels are left out unless a method treats that shell by name."]}, "notes": ["Our DFT code calculated the response to a field and the vibrations at Γ by perturbation theory in PBE+U, for the relaxed crystal, in its magnetic order."], "values": {"electronic_permittivity": 6.31, "static_permittivity": 28.9, "refractive_index": 2.513, "birefringence": 0.075, "lowest_optical_vibration_at_Γ_in_cm⁻¹": 74, "highest_vibration_at_Γ_without_the_longitudinal_shift_in_cm⁻¹": 601, "highest_vibration_at_Γ_with_the_longitudinal_shift_in_cm⁻¹": 601}, "structure": {"cell": {"a": 5.662, "b": 7.72, "c": 5.341}, "sites": [["Tb", "4c", 0.0686, 0.25, 0.4804], ["Fe", "4a", 0, 0, 0], ["O", "4c", 0.4598, 0.25, 0.6127], ["O", "8d", 0.1963, 0.5582, 0.6944]], "relaxed_in": "PBE+U (U = 3.5 eV on Fe)", "starting_structure": "a measured one from the Crystallography Open Database"}, "notes_on_the_results": {"notes": ["Electronic permittivity ε∞, with the ions held: 6.52 along a, 6.14 along b and 6.28 along c, with a mean of 6.31. Well below the gap and above the vibrations, the mean gives a refractive index of 2.513, and the birefringence is 0.075.", "Born charges in e, as means over directions: Tb +3.89 (principal values +3.62, +3.79 and +4.26), Fe +4.05, O1 −2.66 (principal values −3.26, −2.79 and −1.92), O2 −2.64 (principal values −3.44, −2.35 and −2.13).", "Static permittivity, with the ions free and the cell held: 27.4 along a, 29.8 along b and 29.4 along c, with a mean of 28.9. Of the 22.6 that the ions add to the mean, 3.40 comes from the vibration at 147 cm⁻¹ (kinetic energy 53% O, 29% Tb and 18% Fe), 3.38 from that at 291 cm⁻¹ (53% Fe and 46% O) and 3.10 from that at 233 cm⁻¹ (69% Fe and 28% O). The lowest vibration that adds 0.1 or more is at 107 cm⁻¹ (79% Tb and 19% Fe), and adds 0.14. The polar vibrations' mean frequency, weighted by what each adds and taken over inverse squares, is 213 cm⁻¹.", "Optical vibrations at Γ, without the longitudinal shift, run from 74 to 601 cm⁻¹, and number 57. The lowest one's kinetic energy is 79% Tb and 12% O, and the highest one's 100% O. With the field that a long polar wave brings, the polar vibrations reach 596 cm⁻¹ at most, so the highest frequency is still the 601 of one that isn't polar."]}, "run_times": {"this_calculation": ["Our DFT code, PBE+U DFPT Γ-point phonons, permittivity and Born charges with their ground state (20 atoms, 72 k-points, 288-point k-mesh for the field's response in a reduced basis, spin-polarised): 27 min on 16 vCPUs (Intel Xeon)."]}}